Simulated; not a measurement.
{"material": "amorphous Si₇₅Ti₂₅ oxide", "nominal_atomic_percent": {"O": 66.67, "Si": 25.0, "Ti": 8.33}, "how_its_cells_were_made": "The learned potential PET-MAD-S 1.6 cooled 6 melts of about 100 atoms (starting temperature 3900 to 4300 K) at 85 to 95 K/ps, with its pressure corrected to DFT's, to 45% of their starting temperature, and then to 300 K in a few ps. VASP, in r²SCAN+rVV10 without spin, then relaxed each glass's atoms and volume at 0 K. Springs kept the hot anions from pairing. So fast a quench leaves more disorder than a real glass has, and the composition may really crystallise or unmix.", "cell": "Number 5 of 6. One cell's values scatter about the glass's.", "atoms_in_the_cell": {"O": 68, "Si": 25, "Ti": 9}, "structure": {"method": "A learned potential's quench, last relaxed in r²SCAN+rVV10 by our DFT code.", "cubic_cell_side_angstrom": 11.785, "positions_angstrom": {"O": [[0.37, 2.15, 11.28], [4.32, 7.16, 9.9], [9.47, 5.18, 9.99], [9.02, 6.15, 1.21], [4.49, 10.97, 7.13], [6.34, 6.43, 2.85], [1.51, 4.67, 9.76], [4.98, 4.07, 10.3], [2.21, 6.93, 8.33], [7.21, 6.7, 6.6], [6.51, 4.21, 6.24], [3.93, 10.46, 2.95], [9.67, 8.02, 5.94], [1.27, 4.57, 7.42], [7.63, 1.75, 6.66], [3.4, 11.61, 9.5], [3.85, 7.93, 2.9], [11.22, 0.23, 9.82], [0.41, 8.85, 6.42], [5.9, 3.89, 3.37], [8.32, 8.4, 0.82], [6.77, 11.47, 0.95], [10.42, 10.15, 0.18], [10.14, 2.63, 9.65], [3.23, 2.91, 8.61], [11.67, 7.54, 4.25], [9.02, 7.5, 8.73], [1.79, 10.86, 7.52], [10.71, 9.99, 4.59], [4.68, 7.45, 7.24], [3.22, 7.04, 0.5], [5.13, 9.14, 4.92], [10.92, 5.46, 2.84], [10.17, 3.83, 0.9], [5.87, 2.7, 8.28], [0.07, 0.58, 4.64], [5.83, 7.53, 0.22], [8.51, 4.19, 2.92], [0.76, 2.22, 8.67], [6.27, 9.26, 2.63], [7.62, 1.97, 4.06], [3.89, 5.39, 2.47], [11.47, 6.43, 8.78], [10.96, 7.82, 1.73], [11.08, 11.18, 6.88], [9.28, 0.34, 5.19], [6.58, 4.92, 0.66], [7.07, 2.35, 1.6], [4.92, 1.01, 2.4], [11.77, 11.28, 2.24], [3.34, 9.18, 8.71], [10.32, 7.43, 10.99], [8.32, 3.79, 8.09], [0.25, 2.11, 2.48], [3.16, 0.06, 0.77], [4.77, 5.82, 4.89], [7.21, 9.47, 7.1], [1.51, 6.64, 2.42], [1.37, 10.25, 11.1], [9.98, 0.87, 0.95], [4.14, 9.37, 11.46], [7.8, 3.22, 10.59], [6.69, 11.54, 5.2], [5.45, 1.73, 11.64], [11.6, 9.49, 8.86], [2.29, 0.63, 3.18], [9.07, 10.61, 2.35], [4.58, 5.0, 7.89]], "Si": [[3.09, 6.76, 2.09], [4.66, 3.67, 8.75], [8.95, 3.71, 9.56], [0.67, 0.69, 3.15], [7.07, 3.14, 7.27], [1.14, 5.77, 8.57], [1.74, 3.5, 8.6], [0.37, 10.1, 7.45], [11.75, 6.86, 2.81], [11.51, 1.82, 9.82], [10.34, 11.15, 1.46], [9.67, 4.85, 2.02], [5.21, 5.36, 3.43], [11.04, 8.57, 5.31], [7.79, 0.94, 5.29], [6.03, 1.12, 1.21], [3.68, 7.61, 8.47], [10.71, 11.44, 5.33], [3.28, 10.69, 8.16], [4.78, 9.17, 3.36], [9.75, 7.6, 0.69], [7.27, 3.13, 3.04], [4.35, 7.76, 11.38], [3.56, 0.11, 2.34], [10.07, 6.62, 9.57]], "Ti": [[5.54, 5.85, 6.54], [3.09, 10.79, 11.1], [11.11, 2.29, 0.95], [8.27, 7.96, 7.11], [6.97, 6.54, 1.18], [5.87, 10.23, 6.17], [11.51, 10.37, 10.44], [7.54, 9.97, 1.62], [6.22, 3.41, 11.4]]}}, "density": {"method": "The volume that VASP's r²SCAN+rVV10 gave after the learned potential's quench.", "known_error": "It was 4% from the measured density (root mean square) in 45 oxide glasses and dense films.", "g_per_cm3": 2.25}, "thermal_conductivity": {"method": "Calculated by the harmonic theory of Allen and Feldman, in r²SCAN+rVV10 without spin, by our plane-wave PAW DFT code. That relaxed the cell's atoms again at its volume, to 0.003 eV/Å, and found its force constants by perturbation theory, at 500 eV and Γ. They were interpolated to 4×4×4 wavevectors, with the long-ranged forces of the Born charges. A mode's diffusivity sums its couplings to the others by the heat flux, and we gave that sum's delta function a Gaussian's standard deviation of 1.4 meV, which is four spacings of the lower half of the modes. The modes have Bose–Einstein statistics, and the structure is frozen at every temperature. Anharmonicity, the long free paths of sound waves, any electrons' heat and a film's interfaces are left out.", "known_error": "It usually reads low, and it failed its check on films. For about 55 bulk oxide glasses at room temperature, it gave a median 0.8 of the measured value, and 0.65 to 1.1 for eight in ten. About a quarter of those were measured as diffusivities, which we multiplied by our own heat capacities. For 19 oxide and nitride films the median was 0.8 too, but that range was 0.5 to 1.6, and it predicted the changes between one laboratory's films no better than assuming none. In–Zn and In–Ga–Zn oxides read 0.45 to 0.75, and no oxide of Hf or Zr could be checked. Other temperatures are nearly unchecked, and the cold values can be much lower still, as Si₃N₄'s was at 100 K.", "at_300_k_w_per_m_k": 0.845, "along_x_y_and_z_at_300_k_w_per_m_k": [0.998, 0.756, 0.781], "by_temperature_w_per_m_k": {"100 K": 0.466, "150 K": 0.618, "200 K": 0.719, "250 K": 0.791, "300 K": 0.845, "400 K": 0.92, "500 K": 0.967, "600 K": 0.998}}, "dielectric_response": {"method": "Perturbation theory in r²SCAN+rVV10 by our DFT code, on a shifted 2×2×2 mesh, with the ions' part from the harmonic modes at Γ. One soft mode can dominate that part in a cell.", "known_error": "These weren't themselves checked against measurements. In 356 oxide cells both constants were a median 2% above those of a method in VASP, whose static constant erred by about 25% against measured oxides. That one was 1.6 to 1.8 times too high for five of nine films with much La or Zr, and only 0.4 to 0.6 of the four highest measured constants, those of Nb₂O₅, SrTa₂O₆, LaLuO₃ and a bismuth borate.", "electronic_dielectric_constant": 2.44, "static_dielectric_constant": 4.84, "mean_born_charges_e": {"O": -1.77, "Si": 3.42, "Ti": 3.88}}, "run_times": ["r²SCAN+rVV10 relaxation, perturbation theory with a field and Allen–Feldman sums in our DFT code (102 atoms): 636 s on 16 vCPUs (AMD EPYC)."]}